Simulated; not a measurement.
{"formula": "In3Se2S2", "space_group": "C2/m", "property": "Bader charges", "method": {"name": "r²SCAN+rVV10, with Bader's analysis of the density", "program": "our DFT code", "known_error": "In our tests on over 100 crystals, our DFT code's and VASP's mean charges of an element differed by 0.01 e in the median, and by about 0.3 e at most, in perchlorates, where our DFT code's match a calculation with all the electrons."}, "notes": ["Sites are numbered by element in the order of the structure's list, and are given only where an element's atoms differ by 0.05 e or more.", "A Bader charge is not an oxidation state: in a salt it's usually smaller, and in an alloy it also counts how the atoms share the space.", "Our own script averages the atoms' charges, and gives any maximum of the density on a bond between two like atoms of a non-metal or metalloid to those atoms.", "Electrons between the atoms, as in an electride, count as an atom's unless the density has a maximum there."], "structure": {"cell": {"a": 13.705, "b": 4.487, "c": 6.554, "beta": 105.6}, "sites": [["In", "2a", 0, 0, 0], ["In", "4i", 0.3688, 0, 0.5368], ["Se", "4i", 0.4364, 0, 0.1956], ["S", "4i", 0.1728, 0, 0.3161]], "relaxed_in": "r²SCAN+rVV10", "starting_structure": "a calculated one from the Alexandria database"}, "values": {"mean_charges_e": {"In": 1.2, "Se": -0.83, "S": -0.97}, "charges_of_unlike_sites_e": {"In1": 1.13, "In2": 1.24}, "mean_basin_volumes_Å3": {"In": 19.0, "Se": 35.1, "S": 30.5}}, "ground_state": {"method": "r²SCAN+rVV10", "program": "our DFT code", "energy_above_hull_meV_per_atom": 100, "magnetic_order": "none"}, "notes_on_the_results": {"notes": ["The basins leave out 3% of the cell, where the density is under 0.001 electrons per bohr³.", "The remaining notes are on the crystal's structure and ground state.", "Another structure of this formula, one from Alexandria in space group C2/m too but with its atoms arranged differently, lies 68 meV per atom below the crystal."]}, "run_times": {"this_property": ["Our DFT code, r²SCAN+rVV10 single point with Bader charges (7 atoms, 450 k-points): 12 s on 16 vCPUs (AMD EPYC)."]}}